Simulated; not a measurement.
{"material": "amorphous SiO₂/largely crystalline HfO₂ with an oxide layer of 75% Al and 25% Ho", "family": "dipole layers between amorphous silica and largely crystalline hafnia", "design": {"dopant": "Al", "codopant": "Ho", "share": 25}, "added_cations_1e14_per_cm2": {"Al": 5.44, "Ho": 1.81}, "method": "Learned potentials made this structure. NEP89 quenched the two films, and PET-MAD relaxed them, and then, with every mass set to 25 u, melted the middle of the stack at 5000 K, held it at 3200 K for 4.5 ps, cooled it to 1400 K in 9 ps and then to 100 K, and relaxed it. r²SCAN in our DFT code at 500 eV (PAW, Γ point, dipole correction) then relaxed it for up to 12 steps, towards 0.12 eV/Å. Atoms tagged 0 stayed where the potentials put them, and those tagged 2 moved as one body. The undoped stacks' and crystalline oxides' values were calculated beforehand in our DFT code, with the same PAW files. A threshold shift is the vacuum step of a blank, which is the same stack with a layer of HfO₂, less this stack's. The learned potential is poor for open 4f shells, so it melted Y in place of Ho, and only the DFT relaxation tells the two apart. There Ho is trivalent, with its 4f electrons held in the core, so their levels are left out of the gap.", "check_against_measurements": "This method missed its check: for six elements, differences between mean shifts were 0.32 V off, where 0.25 was allowed and predicting no change gives 0.44. That supports a large change's direction, and not its size. The other quantities are unchecked. Measured with Al alone, in other stacks: +40 mV for each 10¹⁴/cm² (Suarez-Segovia et al., IEEE Electron Device Letters), and +0.12 V for 0.56 nm of its oxide (Zheng et al., IEEE Transactions on Electron Devices, 2022). No measured shift was compared for Ho.", "limits": "There is no silicon channel, gate metal or fixed charge, and the layer was put at the interface by hand. The potentials have no explicit long-range electrostatics. PET-MAD's energies favour large dipoles more than r²SCAN's do, so it probably exaggerates differences between layers. The slab's free faces can set its gap. The melt's height is fixed by an assumed volume for each oxide, which the added thickness mostly repeats.", "note": "This is one small glass. Its step scatters from glass to glass by 0.6 to 1.2 V, depending on the layer, so only the mean of many is a prediction. A state's shares are as our DFT code divides it among the atoms, and another division would give other shares.", "caution": "Some of these results are doubtful; see the notes after them.", "zero_of_the_shifts": "The blank only adds HfO₂ to HfO₂, which should shift nothing, yet its vacuum step lies 0.26 ± 0.05 V from that of the stack with no layer, for an unknown cause. So the zero of these shifts is unsure by about that much, and those from the blank were mostly more negative than the measured ones.", "threshold_shift_of_all_cells_V": {"mean": 0.084, "standard_error": 0.072, "cells": 127, "mean_from_the_stack_with_no_layer": 0.348}, "r2SCAN": {"vacuum_step_hafnia_less_silica_eV": -0.94, "slab_gap_eV": 0.827, "highest_filled_state_shares": {"Si": 0.06, "O": 0.94, "Hf": 0.0, "Ho": 0.0, "Al": 0.0}, "lowest_empty_state_shares": {"Si": 0.56, "O": 0.44, "Hf": 0.0, "Ho": 0.0, "Al": 0.0}, "threshold_shift_V": 0.319, "largest_force_left_eV_per_angstrom": 0.072, "dopants": {"Al": {"effective_coordination_number": 3.86, "oxygen_bond_angstrom": 1.765, "share_of_its_oxygens_on_Si": 0.61, "share_of_its_oxygens_on_Hf": 0.33}, "Ho": {"effective_coordination_number": 4.57, "oxygen_bond_angstrom": 2.218, "share_of_its_oxygens_on_Si": 0.7, "share_of_its_oxygens_on_Hf": 0.2}}, "Si_O_Si_bridges": 40, "oxygens_on_one_Si": 15, "O_O_bonds": 0}, "structure_from_the_learned_potentials": {"cell_angstrom": [10.5, 10.5, 29.0], "elements": "Si O O Si Si O O O O Si O O O Si O Si O Si O O O O Si O Si Si Si Si O O Si O O O Si Si Si Si O O O O Si O O O Si O O O O O O O O Si O O O O O O O O O Si O Si O Si O Si O O O Hf O O Hf O Hf Hf Hf O O Hf Hf O Hf O O O Hf O Hf O O O O O Hf Hf O O Hf O Hf O O O O O O Hf Hf O O Hf O O O O O Hf O Hf O O O Hf O Hf O O O Hf Hf O O Hf O O O O O Ho O Al Al Ho Al O Al O O O Al O O O Al O O O", "tags": "01111010111010101101110001110011001101001000010100111111110111100010000121221121212121122221121111212221221111211112212212112222221221121211212111111111111111111111", "positions_angstrom": [[6.169, 8.598, 8.618], [0.295, 9.66, 11.92], [6.765, 3.352, 11.627], [1.191, 8.467, 12.658], [5.963, 5.254, 14.809], [3.147, 6.063, 6.859], [1.742, 7.575, 11.411], [7.966, 6.501, 6.116], [5.43, 8.055, 9.976], [7.666, 7.462, 13.372], [6.642, 6.628, 14.316], [3.481, 0.656, 8.279], [7.923, 5.271, 10.388], [1.668, 5.991, 7.549], [6.873, 8.22, 12.184], [1.436, 3.488, 6.25], [9.053, 0.594, 13.147], [8.636, 10.2, 14.572], [7.749, 8.847, 8.81], [1.897, 3.878, 13.586], [5.186, 1.124, 10.281], [4.889, 9.677, 14.271], [9.06, 3.06, 6.596], [9.16, 4.525, 7.24], [2.323, 1.757, 8.466], [9.087, 6.208, 11.119], [6.441, 4.747, 10.831], [1.553, 6.243, 10.569], [2.502, 4.258, 5.237], [5.231, 5.897, 5.459], [9.229, 8.295, 9.121], [8.667, 6.311, 12.727], [0.892, 1.212, 8.988], [1.892, 6.64, 9.029], [5.543, 7.579, 11.517], [0.679, 2.803, 13.581], [6.396, 6.218, 6.603], [10.188, 0.616, 11.949], [6.425, 4.864, 7.54], [9.197, 1.808, 7.629], [2.392, 9.278, 13.393], [5.918, 7.503, 7.459], [6.14, 3.351, 6.963], [2.119, 2.193, 6.914], [5.834, 2.175, 8.033], [2.874, 2.913, 9.48], [3.899, 4.96, 5.886], [0.408, 6.385, 17.944], [10.445, 3.09, 5.655], [4.702, 3.563, 6.214], [3.564, 7.528, 15.01], [2.685, 5.117, 10.93], [0.08, 5.554, 10.88], [9.841, 3.706, 13.473], [5.77, 5.958, 11.647], [3.63, 3.9, 10.512], [5.118, 4.276, 9.924], [9.35, 1.336, 10.585], [7.493, 2.953, 6.081], [4.287, 7.886, 12.438], [9.174, 7.745, 10.685], [10.265, 9.41, 8.802], [0.672, 2.055, 14.984], [9.209, 6.753, 8.447], [0.376, 6.528, 6.628], [5.028, 0.92, 8.697], [0.494, 7.478, 13.696], [9.854, 1.72, 9.111], [5.696, 10.062, 8.197], [9.309, 6.097, 6.998], [1.32, 4.409, 7.61], [3.818, 8.602, 13.838], [7.357, 10.241, 21.945], [7.104, 0.855, 18.539], [2.103, 2.506, 23.711], [5.607, 3.877, 22.236], [5.676, 6.3, 19.89], [7.445, 8.923, 18.009], [3.859, 6.461, 23.338], [3.868, 8.709, 18.062], [2.106, 3.876, 22.238], [5.642, 9.976, 18.121], [9.106, 9.127, 22.238], [4.23, 0.59, 19.062], [5.609, 5.315, 23.762], [7.498, 2.471, 19.643], [0.347, 7.582, 19.598], [7.355, 7.715, 21.754], [0.359, 6.462, 23.338], [0.354, 7.714, 21.754], [9.106, 7.757, 23.712], [5.654, 8.877, 20.02], [2.331, 10.053, 18.532], [5.608, 0.066, 23.761], [1.915, 5.058, 18.206], [2.213, 8.853, 20.156], [5.329, 5.526, 16.303], [10.248, 1.27, 17.782], [2.104, 7.756, 23.714], [0.42, 9.231, 18.309], [2.106, 9.126, 22.24], [7.358, 6.462, 23.338], [3.851, 7.714, 21.755], [8.356, 8.654, 14.212], [0.357, 1.213, 23.336], [0.356, 10.24, 21.948], [0.237, 2.401, 19.538], [2.049, 6.405, 19.813], [9.138, 1.141, 19.984], [0.283, 3.812, 18.084], [0.353, 2.464, 21.752], [2.135, 5.286, 16.125], [3.856, 5.822, 18.217], [9.125, 5.15, 17.953], [7.388, 7.547, 19.594], [9.106, 0.065, 23.762], [3.85, 2.464, 21.752], [5.793, 5.022, 18.294], [0.358, 4.991, 21.949], [2.107, 0.064, 23.762], [3.561, 3.021, 17.69], [5.604, 2.507, 23.707], [9.267, 5.36, 16.054], [3.88, 7.376, 19.649], [2.109, 5.314, 23.763], [3.857, 1.213, 23.336], [9.104, 2.507, 23.708], [3.857, 4.99, 21.948], [5.604, 7.756, 23.71], [9.107, 3.878, 22.236], [7.307, 6.26, 17.99], [7.357, 1.213, 23.335], [3.856, 10.24, 21.948], [9.112, 3.682, 20.104], [2.084, 3.704, 20.009], [5.606, 9.128, 22.237], [3.649, 2.398, 19.622], [7.352, 2.466, 21.751], [5.537, 3.411, 19.911], [9.016, 10.259, 18.517], [9.108, 5.316, 23.762], [9.133, 6.445, 19.703], [7.358, 4.993, 21.946], [4.003, 3.094, 11.942], [7.39, 0.621, 15.039], [7.864, 2.632, 13.566], [1.889, 1.183, 19.635], [5.488, 2.062, 11.656], [5.542, 0.695, 14.714], [0.301, 5.588, 14.664], [3.628, 1.719, 16.451], [0.772, 1.76, 12.312], [3.603, 3.486, 13.696], [3.998, 2.173, 14.791], [6.827, 3.953, 14.734], [2.217, 0.62, 16.724], [3.66, 5.978, 15.691], [5.07, 0.645, 16.511], [9.808, 10.242, 15.669], [9.056, 8.936, 20.095], [0.508, 0.908, 16.231], [5.978, 1.461, 13.158], [7.443, 3.736, 18.079], [4.409, 4.997, 14.186]]}, "structure_after_r2SCAN": {"cell_angstrom": [10.5, 10.5, 29.0], "elements": "Si O O Si Si O O O O Si O O O Si O Si O Si O O O O Si O Si Si Si Si O O Si O O O Si Si Si Si O O O O Si O O O Si O O O O O O O O Si O O O O O O O O O Si O Si O Si O Si O O O Hf O O Hf O Hf Hf Hf O O Hf Hf O Hf O O O Hf O Hf O O O O O Hf Hf O O Hf O Hf O O O O O O Hf Hf O O Hf O O O O O Hf O Hf O O O Hf O Hf O O O Hf Hf O O Hf O O O O O Ho O Al Al Ho Al O Al O O O Al O O O Al O O O", "tags": "01111010111010101101110001110011001101001000010100111111110111100010000121221121212121122221121111212221221111211112212212112222221221121211212111111111111111111111", "positions_angstrom": [[6.169, 8.598, 8.618], [0.224, 9.826, 11.839], [6.713, 3.439, 11.6], [1.138, 8.646, 12.565], [5.785, 5.439, 14.709], [3.147, 6.063, 6.859], [1.696, 7.691, 11.362], [7.966, 6.501, 6.116], [5.398, 8.065, 9.953], [7.599, 7.621, 13.382], [6.52, 6.804, 14.268], [3.481, 0.656, 8.279], [7.886, 5.398, 10.444], [1.668, 5.991, 7.549], [6.852, 8.319, 12.129], [1.436, 3.488, 6.25], [8.94, 0.733, 13.119], [8.52, 10.385, 14.562], [7.749, 8.847, 8.81], [1.727, 4.114, 13.455], [5.169, 1.167, 10.276], [4.813, 9.865, 14.222], [9.06, 3.06, 6.596], [9.16, 4.525, 7.24], [2.323, 1.757, 8.466], [9.068, 6.31, 11.166], [6.397, 4.847, 10.839], [1.521, 6.32, 10.576], [2.502, 4.258, 5.237], [5.231, 5.897, 5.459], [9.239, 8.32, 9.092], [8.651, 6.489, 12.774], [0.892, 1.212, 8.988], [1.892, 6.64, 9.029], [5.508, 7.659, 11.509], [0.493, 3.064, 13.454], [6.396, 6.218, 6.603], [10.092, 0.763, 11.946], [6.425, 4.864, 7.54], [9.197, 1.808, 7.629], [2.352, 9.483, 13.241], [5.918, 7.503, 7.459], [6.14, 3.351, 6.963], [2.119, 2.193, 6.914], [5.834, 2.175, 8.033], [2.864, 2.964, 9.436], [3.899, 4.96, 5.886], [0.2, 6.853, 17.81], [10.445, 3.09, 5.655], [4.702, 3.563, 6.214], [3.44, 7.761, 14.94], [2.656, 5.195, 10.923], [0.057, 5.636, 10.933], [9.65, 3.946, 13.285], [5.708, 6.036, 11.677], [3.596, 3.991, 10.452], [5.09, 4.39, 9.89], [9.282, 1.447, 10.564], [7.493, 2.953, 6.081], [4.257, 8.035, 12.402], [9.207, 7.82, 10.668], [10.243, 9.447, 8.731], [0.369, 2.387, 14.888], [9.209, 6.753, 8.447], [0.376, 6.528, 6.628], [5.028, 0.92, 8.697], [0.42, 7.714, 13.63], [9.854, 1.72, 9.111], [5.696, 10.062, 8.197], [9.309, 6.097, 6.998], [1.32, 4.409, 7.61], [3.745, 8.8, 13.761], [7.15, 10.731, 21.814], [6.893, 1.295, 18.458], [1.897, 2.995, 23.58], [5.401, 4.366, 22.104], [5.452, 6.757, 19.773], [7.254, 9.358, 17.89], [3.652, 6.95, 23.207], [3.674, 9.156, 17.961], [1.9, 4.365, 22.107], [5.459, 10.398, 18.051], [8.9, 9.617, 22.107], [4.035, 1.038, 18.956], [5.403, 5.805, 23.63], [7.302, 2.93, 19.525], [0.143, 8.056, 19.468], [7.149, 8.205, 21.623], [0.152, 6.952, 23.207], [0.147, 8.204, 21.622], [8.9, 8.246, 23.58], [5.46, 9.34, 19.909], [2.154, 10.51, 18.436], [5.402, 0.555, 23.63], [1.685, 5.523, 18.087], [2.01, 9.308, 20.037], [5.148, 5.718, 16.193], [10.04, 1.723, 17.651], [1.897, 8.245, 23.582], [0.232, 9.706, 18.21], [1.899, 9.616, 22.108], [7.152, 6.951, 23.206], [3.645, 8.204, 21.624], [8.236, 8.832, 14.236], [0.15, 1.702, 23.205], [0.15, 10.729, 21.816], [0.035, 2.864, 19.409], [1.844, 6.867, 19.688], [8.942, 1.612, 19.859], [0.068, 4.271, 17.961], [0.146, 2.953, 21.62], [1.912, 5.586, 15.998], [3.644, 6.289, 18.034], [8.909, 5.607, 17.816], [7.185, 7.988, 19.474], [8.9, 0.555, 23.63], [3.644, 2.953, 21.621], [5.583, 5.442, 18.203], [0.152, 5.481, 21.817], [1.901, 0.554, 23.631], [3.443, 3.409, 17.552], [5.398, 2.996, 23.576], [9.074, 5.748, 15.912], [3.667, 7.822, 19.526], [1.903, 5.803, 23.632], [3.651, 1.702, 23.205], [8.898, 2.996, 23.576], [3.651, 5.48, 21.817], [5.398, 8.246, 23.578], [8.901, 4.367, 22.104], [7.08, 6.698, 17.866], [7.151, 1.703, 23.203], [3.65, 10.729, 21.817], [8.907, 4.152, 19.971], [1.893, 4.176, 19.857], [5.4, 9.617, 22.106], [3.449, 2.849, 19.492], [7.146, 2.956, 21.62], [5.338, 3.884, 19.792], [8.81, 10.716, 18.399], [8.902, 5.805, 23.63], [8.929, 6.913, 19.567], [7.151, 5.482, 21.814], [3.943, 3.2, 11.881], [7.281, 0.82, 15.032], [7.75, 2.787, 13.578], [1.693, 1.656, 19.509], [5.423, 2.158, 11.626], [5.423, 0.894, 14.665], [0.114, 5.827, 14.531], [3.477, 2.094, 16.33], [0.651, 1.937, 12.272], [3.434, 3.727, 13.563], [3.808, 2.435, 14.652], [6.637, 4.129, 14.632], [2.039, 1.036, 16.616], [3.483, 6.215, 15.623], [4.899, 0.999, 16.405], [9.694, 10.496, 15.648], [8.849, 9.402, 19.97], [0.325, 1.254, 16.151], [5.91, 1.612, 13.136], [7.247, 4.175, 17.954], [4.231, 5.232, 14.078]]}, "notes_on_the_results": {"known_limit": "Where our DFT code holds a lanthanide's 4f shell in the core, it uses pslibrary's PAW files with an added f projector. That projector was set by agreement with VASP, so a repeat in VASP isn't wholly independent. "}, "run_times": ["melt and quench of 2 cells with the learned potential PET-MAD, 64 runs (164 atoms): 3,241 to 6,886 s each on 4 vCPUs (AMD EPYC, Intel Xeon).", "r²SCAN relaxation in our DFT code, 128 runs (164 atoms): 120 to 968 s each on 16 vCPUs (AMD EPYC, Intel Xeon).", "HSE06 single point in our DFT code, 4 runs (164 atoms): 566 to 756 s each on 16 vCPUs (AMD EPYC, Intel Xeon)."]}